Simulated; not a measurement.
{"formula": "ZrF4", "space_group": "P2_1/c", "property": "point defect", "of": {"defect": "S on F's site", "site": ["F", "4e", 0.1414, 0.6578, 0.5213]}, "method": {"name": "HSE06 supercell at one k-point, with the atoms held where r²SCAN left them after a search in PBEsol, and corrected for its size", "program": "VASP 6.6.1, with our DFT code for the band gap and the permittivities, and pydefect 0.10.1 for the correction", "known_error": "Only two deep acceptors' levels were checked, which were 0.06 and 0.13 eV deeper than measured."}, "notes": ["The remaining notes are on the crystal's structure and ground state.", "The measured crystal that matches it was made under high pressure, and may be only metastable at normal pressure.", "The gap of a halide in r²SCAN is typically 25 to 35% too narrow, by our tests."], "caution": "Some of these results are doubtful; see the notes after them.", "structure": {"cell": {"a": 5.589, "b": 5.602, "c": 7.98, "beta": 105.91}, "sites": [["Zr", "4e", 0.2117, 0.1666, 0.1698], ["F", "4e", 0.0053, 0.0399, 0.7086], ["F", "4e", 0.1414, 0.6578, 0.5213], ["F", "4e", 0.3131, 0.2405, 0.4522], ["F", "4e", 0.4827, 0.0423, 0.7348]], "relaxed_in": "r²SCAN", "starting_structure": "a measured one from the Crystallography Open Database"}, "values": {"host_band_gap_eV": 7.84, "stable_charges": [3, 1, 0, -1], "further_charges_may_be_stable": true, "transition_levels": [{"charges": "+3/+1", "above_valence_band_eV": 3.21, "below_conduction_band_eV": 4.63}, {"charges": "+1/0", "above_valence_band_eV": 3.79, "below_conduction_band_eV": 4.05}, {"charges": "0/-1", "above_valence_band_eV": 5.17, "below_conduction_band_eV": 2.68}]}, "ground_state": {"method": "r²SCAN", "program": "our DFT code", "energy_above_hull_meV_per_atom": 0, "magnetic_order": "none"}, "notes_on_the_results": {"notes": ["Charges from +3 to −1 were calculated, in a supercell of 80 atoms whose images lie 10.1 Å apart. There, at one mean-value k-point, away from Γ, VASP relaxed 18 defect structures with PBEsol, and then, with r²SCAN, the best at each charge that the defect held. A relaxation stops, often at its first step in the second functional, once it is predicted to gain under 4 meV more in the first or 8 meV in the second, and that gain is counted. One that runs out of steps may have up to 50 meV left. The size correction (after Kumagai and Oba) uses a static permittivity of 8.7 to 12.4 by axis. Of three sites it is on the one that is lowest at a charge of −1, by 0.35 and 0.41 eV in PBEsol. Its other charges were started only there, and on another site its levels may differ. Of the four sites that F has, only three were calculated.", "VASP then ran HSE06 on five of the defect's structures and on the perfect cell, with the atoms held. Those are the states that were stable in r²SCAN or might become so, and the hybrid hasn't tested any other charge. The valence-band top is the perfect cell's highest level, moved by r²SCAN's step from its k-point to the true top, and the gap of 7.8 eV is HSE06's by our DFT code.", "As the Fermi level rises through the gap, the defect's charge goes from +3 to +1, then 0, then −1. (+3/+1) lies 3.21 eV above the valence-band top and 4.63 eV below the conduction-band bottom. It takes more than one electron at once, but there the charge +2 lies 0.05 eV higher, so near that a negative U isn't shown. (+1/0) lies 3.79 eV above the valence-band top and 4.05 eV below the conduction-band bottom. (0/−1) lies 5.17 eV above the valence-band top and 2.68 eV below the conduction-band bottom.", "Counting from the valence-band top, the study from r²SCAN's energies, in the same gap, has (+3/+2) at 3.06 eV; (+2/+1) at 3.22 eV; (+1/0) at 3.60 eV; (0/−1) at 5.12 eV.", "At a charge of −1, it has 2 Zr at 2.41 to 2.43 Å and 7 F at 2.66 to 2.92 Å, where F had 2 Zr at 2.14 Å and 6 F at 2.33 to 2.83 Å (of which 1 F is now 3.01 Å away), and lies 0.5 Å off the site. At a charge of 0, with one unpaired electron and 82% of the atoms' spin on one S, it has 2 Zr at 2.55 Å and 11 F at 2.64 to 3.03 Å, where F had 2 Zr at 2.14 Å and 8 F at 2.33 to 2.83 Å, and lies 0.5 Å off the site. At a charge of +1, it has 3 F at 1.75 to 2.72 Å, where F had 2 Zr at 2.14 Å and 4 F at 2.33 to 2.59 Å (of which 2 Zr are now 2.61 to 2.64 Å away and 2 F are now 2.77 to 2.89 Å away), and lies 0.6 Å off the site, and one F atom has moved 0.8 Å towards the defect's site. At a charge of +3, it has 3 F at 1.72 to 2.08 Å, where F had 2 Zr at 2.14 Å and 4 F at 2.33 to 2.59 Å (of which 2 Zr are now 3.40 Å away and 4 F are now 2.68 to 4.36 Å away), and lies 1.9 Å off the site, and 3 F atoms have moved 0.8 to 0.9 Å off their sites.", "At a charge of +3, HSE06 leaves a force of 0.9 eV/Å, net of any in the perfect cell, on an atom, so that state might gain up to some tenths of an eV by relaxing.", "No charge more positive than +3 was calculated, though it may reach one, so a level may be missing. Only the nearest neighbours are listed, so longer bonds may be left out.", "HSE06 often makes so wide a gap too narrow, by a few tenths of an eV or, in the widest, by over 2 eV, so levels may lie further from one edge or both than is given, and one just inside the true gap may be missed."]}, "run_times": {"this_property": ["Our DFT code, r²SCAN single point (20 atoms, 40 k-points): 8 s on 4 vCPUs (AMD EPYC).", "Our DFT code, HSE06 single point with band energies (20 atoms, 24 k-points, bands at 4 k-points): 82 s on 16 vCPUs (AMD EPYC).", "Our DFT code, r²SCAN single point with band energies (20 atoms, 90 k-points, bands at 4 k-points): 16 s on 4 vCPUs (AMD EPYC).", "Our DFT code, r²SCAN DFPT Γ-point phonons, permittivity and Born charges with their ground state (20 atoms, 40 k-points, further k-points of its own for the field's response): 41 s on 16 vCPUs (AMD EPYC).", "pydefect, finite-size charge corrections, 23 runs: 2 to 3 s each on 4 vCPUs (AMD EPYC), summing to 54 s.", "Its runs, timed or not, include those on the perfect crystal, and the semilocal search for the defect's structures."]}}